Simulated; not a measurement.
{"fragment": "SiHCl3", "formula": "SiHCl3", "covered_by": "F*, 24 in the cell, or 15.7 a nm²", "face": "TaSi₂(10-12)", "about": "Part of a network of reactions for the thermal atomic layer deposition of TaSi2 on itself. The slab was cut from the crystal at rev-vdW-DF2's lattice (a = 4.800, c = 6.586 Å), and is 7.6 Å thick, with its lowest 52% of atoms held and Si outermost. In rev-vdW-DF2 it had the lowest surface energy of 24 endings of 6 low-index faces that aren't polar, each in its smallest cell, at chemical potentials midway between those of the film's equilibria with its two neighbouring solids. In rev-vdW-DF2's tests of this slab with Cl, CO and an adatom, a finer k-mesh than the energies' moved an energy of adsorption by up to 0.009 eV (0.6%), a wider cell (where the site was the same) by 0.01 eV (0.7%), and more held layers by 0.06 eV (3.8%), where the percentages are of those energies' mean size.", "method": "Plane-wave PAW DFT in our DFT code. rev-vdW-DF2 made the structures and vibrations, from starts that learned potentials proposed, and r²SCAN+rVV10, optB88-vdW and RPBE are single points on those structures. optB88-vdW is close kin to rev-vdW-DF2, so their agreement shows little. RPBE has no dispersion, so it binds large fragments too weakly, to the slab and to each other. A star marks what is adsorbed. Energies are electronic, with no zero-point energy unless they say so. PET-MAD ran with D3 dispersion. The slab is Ta27Si60, with its lowest 45 atoms held, in a cell of 1.53 nm² by 27.5 Å, with a dipole correction. Its k-mesh is 2×2 shifted for structures and 3×3 shifted for energies, which are extrapolated from a Gaussian smearing of 0.2 eV. Each energy had a search for lower electronic states. rev-vdW-DF2's also tested for a magnet, and the other methods have spin only where it found one. In a bond or a structure the slab's atoms are marked (s) and the layer's (l), and z is from the slab's highest atom under the layer alone. Atoms count as bonded within 1.22 times the sum of their covalent radii plus 0.1 Å, and hollows of different stacking aren't told apart. Wavenumbers are with the slab held still, so by the reduced mass the stretch of a bond to one of its atoms is too low, by up to about half where that atom is much the lighter. The layer is held still too, so the stretch of a heavy atom's bond to one of its light atoms can be several times too low. The layer's copies are spectators, and whatever the equation names is added to them. Every structure has that same count, which stay whole on the slab but are arranged anew, and its energy is taken against the layer alone, as its own search arranged it, which needn't be the lowest way. What is added can squeeze the spectators into the rest of a small cell, which can cost more than on a wide face at this coverage. Only a metal atom that is added, bare or in a complex, may bond to spectators, and not if one of its ligands is their like. Any other bond to one counts as another species, and so as another step. Whether such a layer would form, or last at a process's temperature, isn't tested here.", "the_layer_alone_in_rev-vdW-DF2": {"copies_by_their_bonds": {"F to 1 Si": 12, "F to 1 Si and 1 Ta": 11, "F to 2 Si": 1}, "it_rebuilds_the_face": "It moves atoms of the slab by up to about 1.8 Å."}, "known_errors": ["Against 9 binding energies of H, O and small molecules on Ru, Rh and Ir, derived from measurements, the mean absolute error was 0.33 eV (29% of the mean size) in rev-vdW-DF2, 0.49 (43%) in r²SCAN+rVV10, 0.33 (29%) in optB88-vdW and 0.29 (25%) in RPBE. In rev-vdW-DF2, all of them were too strong. RPBE's error is mostly that of NH₃ and two alkanes, which it binds too weakly or not at all. In rev-vdW-DF2, 7 differences between them of over 0.2 eV (0.61 on average) were 25% off, and 100% had the right sign. So rev-vdW-DF2 missed our pass mark (0.2 eV and 25%, with differences under 50% off and 85% right in sign). Trends between faces are barely tested. No measured case had a halogen, a precursor or a large ligand, or was on Mo or a compound.", "That check is of clean faces. Among spectators only two values were checked, water's binding among O on Ru and CO's barrier to burning among O on Rh (with 0.44 of a layer, against the measured 0.5), and the mean absolute error was 0.18 eV (20% of the mean size) in rev-vdW-DF2, 0.33 (37%) in r²SCAN+rVV10, 0.18 (21%) in optB88-vdW and 0.27 (30%) in RPBE. These are too few for a pass.", "A lower arrangement may exist. A fragment that is no step's reactant has seldom had such a start.", "Of 161 random states and tops on covered faces, a search twice as long from another seed found one lower by over 0.1 eV for 29 (18%), by 1.12 eV at most, and only a higher one for 25. It found one for 1 of the 2 that had none.", "In 14 random cases with no spin in the narrower cells, VASP's r²SCAN+rVV10 gave the saddles' heights over their two ends within 0.008 eV of this program's on average (1.0% of their mean size), and 0.04 eV at worst."], "search": "The learned potential PET-MAD relaxed 112 starts, and then 96 changes to the lowest. The starts brought the free molecule down onto the layer or into a hole in it, or took its poses from the clean face, so a lower form may lie behind a barrier. One more had DFT's state on the clean face, held while the spectators settled. Some were set aside, as one of the slab's atoms left its site (11 starts); it broke up (3 starts). Another learned potential relaxed the lowest again. DFT relaxed 5 of the proposed structures.", "reaction": "SiHCl3(g) → SiHCl3*", "its_energy_eV": {"covered": {"rev-vdW-DF2": -0.38, "r²SCAN+rVV10": -0.42, "optB88-vdW": -0.54, "RPBE": 0.17, "range": "0.71 eV, 188% of their mean size (0.16 eV without RPBE)", "signs": "differ, but only by RPBE's"}, "clean": {"rev-vdW-DF2": -0.4, "r²SCAN+rVV10": -0.41, "optB88-vdW": -0.51, "RPBE": 0.22}}, "rise_from_the_clean_face_eV": {"rev-vdW-DF2": 0.02, "r²SCAN+rVV10": -0.01, "optB88-vdW": -0.03, "RPBE": -0.05, "range": "0.07 eV, of values near zero (0.05 eV without RPBE)", "signs": "too near zero to tell"}, "in_rev-vdW-DF2": {"bonded": "it lies clear of the slab", "bonded_on_the_clean_face": "no bond to the slab", "bonds_to_the_slab_Å": "none, and the nearest contact is 3.55 Å", "own_bonds_Å": {"Cl1–Si2": 2.04, "Si2–H3": 1.48, "Si2–Cl4": 2.06, "Si2–Cl5": 2.04}, "bader_charge_e": 0.04, "bader_charges_e": {"Cl1": -0.71, "Si2": 2.81, "H3": -0.61, "Cl4": -0.72, "Cl5": -0.72}, "work_function_eV": {"the_layer_alone": 6.29, "with_it": 6.18}, "wavenumbers_cm-1": "15 17 23 33 43 50 168 168 238 466 554 583 767 782 2235", "to_the_nearest_spectators_Å": ["H3–F(l) 2.97", "H3–F(l) 3.07", "Cl4–F(l) 3.26"], "structure_Å": "Cl1 0.00 0.00 2.70; Si2 -2.01 0.36 2.72; H3 -2.30 1.64 2.04; Cl4 -2.97 -1.16 1.70; Cl5 -2.70 0.40 4.63; F(l) -3.96 3.66 0.64; F(l) -2.02 3.02 -0.69; F(l) -4.11 -3.20 -0.57"}, "doubts": ["Some of these results are doubtful; see the notes after them."], "notes_on_the_results": {"doubts": ["SiHCl3*, with the layer, moves an atom of the slab by about 1.49 Å, so it doesn't simply lie on the face as that was cut.", "In rev-vdW-DF2 3 of 5 starts of SiHCl3* on the clean face didn't stay as they were. The lowest of those became SiCl3* + H*, 0.55 eV below the given state, which may be short-lived."]}, "run_times": ["a search for a fragment's layers with the learned potential PET-MAD (123 atoms): 4,101 s on 16 vCPUs (AMD EPYC).", "anneals by molecular dynamics, and relaxations with a learned potential, and not DFT (111 atoms): 147 s on one shared H100.", "relaxations with a learned potential, and not DFT, 2 runs (111 to 116 atoms): 2 s each on one shared H100.", "rev-vdW-DF2 relaxation of a slab in our DFT code, 10 runs (111 to 116 atoms): 88 to 1,267 s each on 16 vCPUs (AMD EPYC, Intel Xeon).", "rev-vdW-DF2 single point on a slab in our DFT code, with a search for lower electronic states, 6 runs (111 to 116 atoms): 30 to 805 s each on 16 vCPUs (AMD EPYC, Intel Xeon).", "a search for a fragment's poses with the learned potential PET-MAD (92 atoms): 491 s on 16 vCPUs (AMD EPYC).", "a search for a fragment's poses among spectators with the learned potential PET-MAD (116 atoms): 1,100 s on 16 vCPUs (AMD EPYC).", "a search for spectators' places around a held fragment with the learned potential PET-MAD (116 atoms): 390 s on 16 vCPUs (AMD EPYC).", "r²SCAN+rVV10 single point on a slab in our DFT code, with a search for lower electronic states, 3 runs (111 to 116 atoms): 331 to 655 s each on 16 vCPUs (AMD EPYC, Intel Xeon).", "optB88-vdW single point on a slab in our DFT code, with a search for lower electronic states, 3 runs (111 to 116 atoms): 72 to 241 s each on 16 vCPUs (AMD EPYC, Intel Xeon).", "RPBE single point on a slab in our DFT code, with a search for lower electronic states, 3 runs (111 to 116 atoms): 60 to 83 s each on 16 vCPUs (AMD EPYC).", "rev-vdW-DF2 force constants of an adsorbate by finite differences in our DFT code (116 atoms): 2,462 s on 16 vCPUs (Intel Xeon)."]}